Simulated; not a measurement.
{"title": "First ligand exchange, on α-cristobalite SiO₂(101) with 4.9 NH₂ per nm²: AlCl₃ monomer binds at N–H and loses Cl as HCl", "sort": "first ligand exchange", "process": "Steps of this sort occur in a precursor's half-cycle of atomic layer deposition. These molecules and this surface are one of many combinations that were calculated for comparison, and need not be a working process.", "equation": "N–H* + AlCl₃ → N–AlCl₂* + HCl", "notation": "A star marks what is bound to the surface. AlCl₃ arrives as a monomer. Such compounds can form dimers or chains, and the energies leave out what it takes to part those.", "surface": "α-cristobalite SiO₂(101) with 4.9 NH₂ per nm²", "molecules": ["AlCl₃, aluminium trichloride", "HCl, hydrogen chloride"], "series": [{"series": "on several surfaces: AlCl₃ monomer binds at X–H and loses Cl as HCl", "what_changes": "the surface", "here": "α-cristobalite SiO₂(101) with 4.9 NH₂ per nm²"}, {"series": "on α-cristobalite SiO₂(101) with 4.9 NH₂ per nm²: MCl₃ binds at N–H and loses Cl as HCl", "what_changes": "the central atom M", "here": "Al (monomer)"}, {"series": "on α-cristobalite SiO₂(101) with 4.9 NH₂ per nm²: AlL₃ binds at N–H and loses L as HL", "what_changes": "the ligand L", "here": "Cl (monomer)"}], "method": {"slab": "The slab was cut from the bulk crystal, with two sheets of tetrahedra. Its lowest layers are held at the bulk's places, and their cut bonds are capped with H. Its top was annealed with the learned potential PET-MAD-S 1.6, and r²SCAN+rVV10 then chose among several forms. The cell has r²SCAN+rVV10's own lattice constants. Its top sheet keeps the crystal's tilts. In r²SCAN+rVV10 another pattern of tilts is lower, by 9 meV for each NH₂. For this record DFT relaxed all but the 40 held atoms of the slab's 120 (Si₃₂N₈H₂₄O₅₆), in a periodic cell of 12.86 by 12.86 Å at 99° (1.63 nm²) that is 25 Å high.", "dft": "Plane-wave PAW DFT in our DFT code, with a cutoff of 540 eV (around which the plane waves fade out), the Γ point alone, Gaussian smearing of 0.01 eV and a dipole correction. Each gas is one molecule in a box, at the same cutoff. Structures were converged on r²SCAN+rVV10's own forces, to 0.03 eV/Å unless a doubt says otherwise, by our optimiser, in which a learned potential only chooses the next point. Each energy is then a single point with a search for lower electronic states, magnetic ones included. The values in HSE06-D3(BJ), rev-vdW-DF2, RPBE and ωB97M-V are such single points on r²SCAN+rVV10's structures, and not those methods' own minima or saddles. RPBE has no dispersion term, so can put a state that dispersion binds, as it does a large adsorbed molecule, far too high.", "search": "Paths were searched with the potential PET-MAD (PET-MAD-S 1.6, learned from r²SCAN without spin), with D3(BJ) added. From 20 choices of reacting atoms it relaxed 288 poses with the bonds half made, tried to climb from 33 of them to saddles, and drove the bonds from 20 other starts, and found 46 paths, repeats included. The choices were of these sorts: at an NH₂ bonded to one Si, with that group's own hydrogen; at an NH₂ bonded to one Si, with the proton brought to an NH₂ bonded to one Si; at an NH₂ bonded to one Si, with that group's own hydrogen, from a start that also touches an NH₂ bonded to one Si. A second learned potential made 183 further searches for saddles and relaxed 200 poses of the adsorbed gas. The path that is given began as the second potential's proposal. 8 of the lowest paths were then tried in DFT. The record gives one that runs downhill from the gas if there is one, and otherwise the lowest, preferring those without side reactions. Each saddle has a negative curvature in DFT, and was followed down on both sides. A lower path, or another reaction altogether, may exist. Any barrier between the gas and the path's start wasn't searched for in DFT.", "clusters": "A value “on a cluster” is the slab's in ωB97M-V, plus the named method's less ωB97M-V's on H10AlCl3N2Si2, which is cut from each structure around the reacting atoms, with H on its 6 cut bonds. A gas is its own cluster. Those runs are our DFT code's, all-electron and scalar-relativistic, with the functionals in x2c-TZVPPall with added diffuse functions, and with no counterpoise correction. CCSD(T) is on restricted Hartree–Fock orbitals, with a frozen core and frozen natural orbitals, in x2c-TZVPPall, and MP2 adds the step to x2c-QZVPPall with diffuse functions, without extrapolating. Whatever the cluster leaves out, such as most of a molecule's binding by dispersion, stays the hybrid's. As a test of the cut, the change from r²SCAN+rVV10 to ωB97M-V in the barrier differs by 0.00 eV between cluster and slab, or 0% of that value.", "zero_point_terms": "They are harmonic, from the vibrations of 12 atoms at and around the reacting bonds, with all the others held. Each is for r²SCAN+rVV10's own states, and needn't suit a method whose value is between others.", "warnings": "The optimiser's points go through the program's interface for dynamics, which can warn of a trajectory's energy whenever the search jumps to an unrelated structure. A real change of electronic state at a given structure shows against its single point, and is then listed as a doubt."}, "known_errors": ["This sort of step missed our check against measurements. Against 4 measured apparent activation energies, of silanes with silica's OH and of water with Al–CH₃, with zero-point terms added, r²SCAN+rVV10 was off by 0.27 eV on average (31% of their mean size), and too low in 2. On the same structures the error was 0.26 eV (30%) in HSE06-D3(BJ), 0.28 eV (33%) in rev-vdW-DF2, 0.48 eV (56%) in RPBE. Of 5 differences over 0.3 eV between those cases, r²SCAN+rVV10 had the right sign in 3, and was off by 0.45 eV (55%) on average. One reference was measured in supercritical CO₂, and one is our slope through two measured rates. No barrier of a metal precursor, or on a nitride, was checked. As a rough test of energies, one molecule's ligand exchanges in r²SCAN+rVV10 released this share of a whole cycle's measured heat, which includes the film's condensation: 72% for Al₂O₃.", "In 97 random steps of this kind, searched with one potential, a second search with twice the tries found a path more than 0.1 eV lower, or one with no barrier, in 16, where barriers averaged 0.9 eV. Three slower ones hadn't ended, and neither search can find a mechanism that wasn't among its routes.", "On our structures, mostly of non-metals, VASP's single points repeated 133 of r²SCAN+rVV10's barriers to 0.008 eV on average (1% of their mean size), and 159 reaction energies to 0.012 eV (1%). A finer k-mesh moved such values by under 0.01 eV on average (under 1%), and by 0.17 eV at most.", "Energies are electronic ones, extrapolated to no smearing, with no zero-point, thermal or entropy terms and no spin–orbit coupling. They hold for this slab and coverage, and the slab's size wasn't varied for this case."], "doubts": ["Some of these results are doubtful; see the notes after them."], "reacting_bonds": {"site_and_mechanism": "at an NH₂ bonded to one Si, with that group's own hydrogen, from a start that also touches an NH₂ bonded to one Si", "bonds_to_form": ["Al121–N99"], "bonds_to_break": ["N99–H107", "Al121–Cl122"], "pairs_that_the_search_drew_together": ["Al121–N112", "H107–Cl122"]}, "outcome": "Two saddles were found on the path. The path's largest rise is from the adsorbed complex to the products apart.", "values": [{"quantity": "barrier", "definition": "The energy of saddle 1 less that of the adsorbed complex. It's the path's largest rise from a minimum to a later saddle. The path itself starts 0.66 eV above the latter, and no barrier between those two was calculated.", "eV": {"r²SCAN+rVV10": 1.11, "CCSD(T) on a cluster": 1.22, "HSE06-D3(BJ)": 1.14, "rev-vdW-DF2": 1.1, "RPBE": 1.34, "ωB97M-V": 1.18}, "agreement": "The slab's 4 methods with dispersion span 0.08 eV, or 7% of r²SCAN+rVV10's value.", "zero_point_term_to_add_eV": {"r²SCAN+rVV10": -0.04}}, {"quantity": "saddle's energy from the gas", "definition": "The energy of saddle 1 less that of the reactants apart. It's negative where the saddle lies below the gas's level.", "eV": {"r²SCAN+rVV10": -1.23, "CCSD(T) on a cluster": -1.08, "HSE06-D3(BJ)": -1.3, "rev-vdW-DF2": -1.05, "RPBE": -0.11, "ωB97M-V": -1.13}, "agreement": "The slab's 4 methods with dispersion agree on the sign, and span 0.25 eV, or 20% of r²SCAN+rVV10's value. RPBE, without dispersion, has the same sign as r²SCAN+rVV10.", "zero_point_term_to_add_eV": {"r²SCAN+rVV10": 0.04}}, {"quantity": "reverse barrier", "definition": "The energy of saddle 1 less that of the path's end. It's the largest such rise on the way back from the path's end.", "eV": {"r²SCAN+rVV10": 0.19, "CCSD(T) on a cluster": 0.23, "HSE06-D3(BJ)": 0.19, "rev-vdW-DF2": 0.2, "RPBE": 0.17, "ωB97M-V": 0.16}, "agreement": "The slab's 4 methods with dispersion span 0.04 eV, or 21% of r²SCAN+rVV10's value.", "zero_point_term_to_add_eV": {"r²SCAN+rVV10": 0.07}}, {"quantity": "largest rise", "definition": "Each method's own largest rise from one state to a later one, between the reactants and the products, among the states that it calculated. In r²SCAN+rVV10 it's from the adsorbed complex to the products apart.", "eV": {"r²SCAN+rVV10": 1.43, "CCSD(T) on a cluster": 1.37, "HSE06-D3(BJ)": 1.46, "rev-vdW-DF2": 1.38, "RPBE": 1.34, "ωB97M-V": 1.39}, "agreement": "The slab's 4 methods with dispersion span 0.08 eV, or 6% of r²SCAN+rVV10's value.", "zero_point_term_to_add_eV": {"r²SCAN+rVV10": -0.16}}, {"quantity": "adsorption energy", "definition": "The energy of the adsorbed complex less that of the reactants apart. It's negative where the gas binds, before it reacts. Only places near the reacting sites were searched.", "eV": {"r²SCAN+rVV10": -2.33, "CCSD(T) on a cluster": -2.3, "HSE06-D3(BJ)": -2.44, "rev-vdW-DF2": -2.15, "RPBE": -1.45, "ωB97M-V": -2.3}, "agreement": "The slab's 4 methods with dispersion agree on the sign, and span 0.29 eV, or 12% of r²SCAN+rVV10's value. RPBE, without dispersion, has the same sign as r²SCAN+rVV10.", "zero_point_term_to_add_eV": {"r²SCAN+rVV10": 0.08}}, {"quantity": "reaction energy", "definition": "The energy of the products apart less that of the reactants apart. It's negative where the step releases energy. The surface after was relaxed from this path's end, and may not be in its lowest form.", "eV": {"r²SCAN+rVV10": -0.9, "CCSD(T) on a cluster": -0.93, "HSE06-D3(BJ)": -0.98, "rev-vdW-DF2": -0.77, "RPBE": -0.2, "ωB97M-V": -0.91}, "agreement": "The slab's 4 methods with dispersion agree on the sign, and span 0.21 eV, or 23% of r²SCAN+rVV10's value. RPBE, without dispersion, has the same sign as r²SCAN+rVV10.", "zero_point_term_to_add_eV": {"r²SCAN+rVV10": -0.07}}, {"quantity": "reaction energy to the lowest product found", "definition": "The same equation's energy, to the lowest product of a separate search over sites and conformers, which a learned potential proposed and DFT relaxed. No path to that product was calculated. This case's series take this value. Its route or site, before it relaxed: at an NH₂ bonded to one Si, with that group's own hydrogen, from a start that also touches an NH₂ bonded to one Si. In it N99 is bonded to H107, H103, Si75 and Al121; N112 is bonded to H116, Si84 and Al121; Al121 is bonded to N112, N99, Cl124 and Cl122.", "eV": {"r²SCAN+rVV10": -0.95, "HSE06-D3(BJ)": -1.03, "rev-vdW-DF2": -0.83, "RPBE": -0.26, "ωB97M-V": -0.96}, "agreement": "The slab's 4 methods with dispersion agree on the sign, and span 0.20 eV, or 21% of r²SCAN+rVV10's value. RPBE, without dispersion, has the same sign as r²SCAN+rVV10."}, {"quantity": "reaction energy before anything leaves", "definition": "The energy of the path's end less that of the reactants apart.", "eV": {"r²SCAN+rVV10": -1.42, "CCSD(T) on a cluster": -1.31, "HSE06-D3(BJ)": -1.49, "rev-vdW-DF2": -1.25, "RPBE": -0.28, "ωB97M-V": -1.29}, "agreement": "The slab's 4 methods with dispersion agree on the sign, and span 0.24 eV, or 17% of r²SCAN+rVV10's value. RPBE, without dispersion, has the same sign as r²SCAN+rVV10.", "zero_point_term_to_add_eV": {"r²SCAN+rVV10": -0.02}}, {"quantity": "desorption energy of what leaves", "definition": "The energy of the products apart less that of the path's end. It includes the surface's relaxation afterwards, and no barrier to it was searched for.", "eV": {"r²SCAN+rVV10": 0.52, "CCSD(T) on a cluster": 0.37, "HSE06-D3(BJ)": 0.51, "rev-vdW-DF2": 0.48, "RPBE": 0.08, "ωB97M-V": 0.38}, "agreement": "The slab's 4 methods with dispersion agree on the sign, and span 0.14 eV, or 27% of r²SCAN+rVV10's value. RPBE, without dispersion, has the same sign as r²SCAN+rVV10.", "zero_point_term_to_add_eV": {"r²SCAN+rVV10": -0.05}}], "rate_constants": {"about": "log₁₀ of rates in s⁻¹ over one saddle at one site, by harmonic transition-state theory. Each takes its method's energies, and r²SCAN+rVV10's quantum vibrations of the atoms that the zero-point terms cover, with those under 50 cm⁻¹ raised to that. The spread is that of the methods with dispersion. It isn't the whole error, since tunnelling, other paths, anharmonic motion and the other atoms' entropy are left out. None is given where a barrier is too low for the theory, or from a molecule that the method binds by under 3kT. They haven't been checked against measurements, and aren't rates of growth or etching.", "tables": [{"of": "From the adsorbed complex over saddle 1. The molecule can desorb instead, so this doesn't rank gases by how readily they react. The products lie above this saddle, so the whole step can be far slower.", "rates": [{"celsius": 100, "log10_per_second": {"r²SCAN+rVV10": -2.5, "CCSD(T) on a cluster": -4.0, "HSE06-D3(BJ)": -2.9, "rev-vdW-DF2": -2.3, "RPBE": -5.6, "ωB97M-V": -3.4}, "spread_in_decades": 1.7}, {"celsius": 200, "log10_per_second": {"r²SCAN+rVV10": 0.5, "CCSD(T) on a cluster": -0.7, "HSE06-D3(BJ)": 0.2, "rev-vdW-DF2": 0.7, "RPBE": -1.9, "ωB97M-V": -0.2}, "spread_in_decades": 1.4}, {"celsius": 300, "log10_per_second": {"r²SCAN+rVV10": 2.5, "CCSD(T) on a cluster": 1.5, "HSE06-D3(BJ)": 2.2, "rev-vdW-DF2": 2.6, "RPBE": 0.5, "ωB97M-V": 1.9}, "spread_in_decades": 1.1}, {"celsius": 400, "log10_per_second": {"r²SCAN+rVV10": 3.8, "CCSD(T) on a cluster": 3.0, "HSE06-D3(BJ)": 3.6, "rev-vdW-DF2": 3.9, "RPBE": 2.1, "ωB97M-V": 3.3}, "spread_in_decades": 0.9}]}, {"of": "Backwards from the path's end over saddle 1. The molecule can desorb instead, so this doesn't rank gases by how readily they react.", "rates": [{"celsius": 100, "log10_per_second": {"r²SCAN+rVV10": 8.6, "CCSD(T) on a cluster": 8.1, "HSE06-D3(BJ)": 8.6, "rev-vdW-DF2": 8.4, "RPBE": null, "ωB97M-V": 8.9}, "spread_in_decades": 0.8}, {"celsius": 200, "log10_per_second": {"r²SCAN+rVV10": 9.3, "CCSD(T) on a cluster": 8.9, "HSE06-D3(BJ)": 9.3, "rev-vdW-DF2": 9.2, "RPBE": null, "ωB97M-V": 9.6}, "spread_in_decades": 0.7}, {"celsius": 300, "log10_per_second": {"r²SCAN+rVV10": 9.8, "CCSD(T) on a cluster": 9.4, "HSE06-D3(BJ)": 9.8, "rev-vdW-DF2": 9.7, "RPBE": null, "ωB97M-V": 10.0}, "spread_in_decades": 0.6}, {"celsius": 400, "log10_per_second": {"r²SCAN+rVV10": 10.1, "CCSD(T) on a cluster": 9.8, "HSE06-D3(BJ)": 10.1, "rev-vdW-DF2": 10.0, "RPBE": null, "ωB97M-V": 10.3}, "spread_in_decades": 0.5}]}]}, "states": {"about": "All of these are r²SCAN+rVV10's, unless a key names another method. An atom's number is its place in the cell, and a bonded neighbour is any atom within about 1.3 times the sum of the covalent radii, which at a saddle can be a mere contact. Energies count from the surface before the step, with any arriving gas far away. An imaginary wavenumber is from DFT's curvature along a direction that the optimiser's model gave, so its size is a lower limit. Stiff vibrations are the harmonic ones above 1300 cm⁻¹, of the atoms around the reacting bonds alone. A slab's gap and edges are those of the whole thin slab at its k-points, surface states and underside included, so they aren't the material's own. Where a molecule has no bound empty level, its LUMO is a state of its box. The dipole is the whole cell's, and is positive where its positive end is on top.", "in_order": [{"state": "the surface before the step", "is": "a minimum", "lengths_Å": {"N99–H107": 1.01}, "stiff_vibrations_per_cm": [1569, 1602, 3453, 3489, 3603, 3639], "bonded_neighbours_Å": {"N99": "H107 1.01, H103 1.02, Si75 1.71", "H107": "N99 1.01", "N112": "H120 1.01, H116 1.01, Si84 1.71"}, "bader_charges_e": {"N99": -1.59, "H107": 0.38, "N112": -1.59}, "gap_eV": {"r²SCAN+rVV10": 5.43, "HSE06-D3(BJ)": 6.09}, "band_edges_from_the_vacuum_eV": {"r²SCAN+rVV10": {"highest_filled": -5.94, "lowest_empty": -0.5}, "HSE06-D3(BJ)": {"highest_filled": -6.7, "lowest_empty": -0.61}}, "dipole_e_Å": 1.29}, {"state": "the arriving gas", "is": "a molecule of AlCl₃", "lengths_Å": {"Al121–Cl122": 2.07}, "bonded_neighbours_Å": {"Al121": "Cl123 2.07, Cl124 2.07, Cl122 2.07", "Cl122": "Al121 2.07"}, "bader_charges_e": {"Al121": 2.44, "Cl122": -0.81}, "homo_lumo_gap_eV": {"r²SCAN+rVV10": 6.51, "HSE06-D3(BJ)": 7.14}}, {"state": "the adsorbed complex", "is": "a minimum off the path, the lowest that was found with the gas whole, which may lie at another site", "energy_eV": -2.33, "lengths_Å": {"Al121–Cl122": 2.13, "Al121–N112": 1.94, "Al121–Si84": 3.21}, "stiff_vibrations_per_cm": [1601, 1604, 3152, 3238, 3429, 3582], "bonded_neighbours_Å": {"Si84": "O88 1.60, O79 1.61, O60 1.61, N112 1.78", "N112": "H116 1.03, H120 1.04, Si84 1.78, Al121 1.94", "Al121": "N112 1.94, Cl123 2.12, Cl122 2.13, Cl124 2.14", "Cl122": "Al121 2.13"}, "bader_charges_e": {"Si84": 3.33, "N112": -1.74, "Al121": 2.49, "Cl122": -0.84, "sum over the atoms from the gas": -0.04}, "gap_eV": {"r²SCAN+rVV10": 5.57, "HSE06-D3(BJ)": 6.4}, "dipole_e_Å": 0.1}, {"state": "the path's start", "is": "a minimum", "energy_eV": -1.67, "lengths_Å": {"Al121–N99": 2.07, "N99–H107": 1.03, "Al121–Cl122": 2.24, "Al121–N112": 2.16, "H107–Cl122": 2.41}}, {"state": "saddle 1", "is": "a saddle", "energy_eV": -1.23, "lengths_Å": {"Al121–N99": 1.92, "N99–H107": 1.1, "Al121–Cl122": 3.03, "Al121–N112": 2.06, "H107–Cl122": 1.83}, "angles_deg": {"H107–N99–Al121": 91, "Cl122–Al121–N99": 65}, "imaginary_wavenumber_per_cm": 101, "stiff_vibrations_per_cm": [1520, 1589, 2234, 3128, 3147, 3466], "bonded_neighbours_Å": {"N99": "H103 1.04, H107 1.10, Si75 1.76, Al121 1.92", "H107": "N99 1.10", "N112": "H120 1.02, H116 1.04, Si84 1.78, Al121 2.06", "Al121": "N99 1.92, N112 2.06, Cl124 2.12, Cl123 2.13", "Cl122": "none"}, "bader_charges_e": {"N99": -1.84, "H107": 0.49, "N112": -1.69, "Al121": 2.49, "Cl122": -0.78}, "gap_eV": {"r²SCAN+rVV10": 4.36, "HSE06-D3(BJ)": 5.08}, "dipole_e_Å": -0.37}, {"state": "intermediate 1", "is": "a minimum", "energy_eV": -1.45, "lengths_Å": {"Al121–N99": 1.89, "N99–H107": 1.14, "Al121–Cl122": 3.96, "Al121–N112": 1.99, "H107–Cl122": 1.77}}, {"state": "saddle 2", "is": "a saddle", "energy_eV": -1.41, "lengths_Å": {"Al121–N99": 1.85, "N99–H107": 1.45, "Al121–Cl122": 3.88, "Al121–N112": 2.0, "H107–Cl122": 1.46}, "angles_deg": {"H107–N99–Al121": 106, "Cl122–Al121–N99": 45}, "imaginary_wavenumber_per_cm": 110, "stiff_vibrations_per_cm": [1590, 3065, 3239, 3468], "bonded_neighbours_Å": {"N99": "H103 1.03, Si75 1.73, Al121 1.85", "H107": "Cl122 1.46", "N112": "H120 1.02, H116 1.04, Si84 1.79, Al121 2.00", "Al121": "N99 1.85, N112 2.00, Cl124 2.12, Cl123 2.13", "Cl122": "H107 1.46"}, "bader_charges_e": {"N99": -1.92, "H107": 0.44, "N112": -1.71, "Al121": 2.5, "Cl122": -0.6}, "gap_eV": {"r²SCAN+rVV10": 5.36, "HSE06-D3(BJ)": 6.15}, "dipole_e_Å": 0.03}, {"state": "the path's end", "is": "a minimum", "energy_eV": -1.42, "lengths_Å": {"Al121–N99": 1.84, "N99–H107": 1.61, "Al121–Cl122": 3.93, "Al121–N112": 2.0, "H107–Cl122": 1.39}, "stiff_vibrations_per_cm": [1590, 1684, 3074, 3277, 3471], "bonded_neighbours_Å": {"N99": "H103 1.03, Si75 1.72, Al121 1.84", "H107": "Cl122 1.39", "N112": "H120 1.02, H116 1.04, Si84 1.79, Al121 2.00", "Al121": "N99 1.84, N112 2.00, Cl124 2.13, Cl123 2.14", "Cl122": "H107 1.39"}, "bader_charges_e": {"N99": -1.95, "H107": 0.41, "N112": -1.71, "Al121": 2.5, "Cl122": -0.53}, "gap_eV": {"r²SCAN+rVV10": 5.35, "HSE06-D3(BJ)": 6.16}, "dipole_e_Å": 0.09}, {"state": "the surface after the step", "is": "a minimum", "lengths_Å": {"Al121–N99": 1.8, "Al121–N112": 2.01}, "stiff_vibrations_per_cm": [1588, 3115, 3454, 3481], "bonded_neighbours_Å": {"N99": "H103 1.02, Si75 1.69, Al121 1.80", "N112": "H120 1.02, H116 1.04, Si84 1.79, Al121 2.01", "Al121": "N99 1.80, N112 2.01, Cl124 2.14, Cl123 2.15"}, "bader_charges_e": {"N99": -2.01, "N112": -1.7, "Al121": 2.5}, "gap_eV": {"r²SCAN+rVV10": 5.03, "HSE06-D3(BJ)": 5.79}, "band_edges_from_the_vacuum_eV": {"r²SCAN+rVV10": {"highest_filled": -6.36, "lowest_empty": -1.32}, "HSE06-D3(BJ)": {"highest_filled": -7.1, "lowest_empty": -1.31}}, "dipole_e_Å": 0.34}, {"state": "the leaving gas", "is": "a molecule of HCl", "lengths_Å": {"H107–Cl122": 1.28}, "stiff_vibrations_per_cm": [2970], "bonded_neighbours_Å": {"H107": "Cl122 1.28", "Cl122": "H107 1.28"}, "bader_charges_e": {"H107": 0.29, "Cl122": -0.29}, "homo_lumo_gap_eV": {"r²SCAN+rVV10": 7.77, "HSE06-D3(BJ)": 8.29}}]}, "structures": {"about": "Positions in Å of the reacting groups and the atoms that hold them, with the vacuum along +z. The slab is periodic in its plane, so two bonded atoms may be printed a cell apart. The minima and saddles are r²SCAN+rVV10's.", "the path's start": "Si75 8.74 4.30 12.35; Si84 12.49 5.84 12.72; N99 8.96 5.08 13.93; H103 8.67 6.08 13.87; H107 8.26 4.71 14.59; N112 12.11 4.96 14.20; H116 12.21 3.95 14.04; H120 12.78 5.19 14.94; Al121 10.37 5.30 15.43; Cl122 8.60 5.79 16.72; Cl123 11.37 7.23 15.80; Cl124 10.82 3.37 16.33", "saddle 1": "Si75 8.72 4.32 12.29; Si84 12.47 5.82 12.70; N99 8.95 5.16 13.82; H103 8.83 6.19 13.70; H107 8.14 5.01 14.55; N112 12.10 4.96 14.22; H116 12.33 3.96 14.08; H120 12.70 5.29 14.98; Al121 10.29 5.02 15.18; Cl122 7.46 5.35 16.21; Cl123 10.81 6.74 16.31; Cl124 10.33 3.08 16.04", "saddle 2": "Si75 8.69 4.33 12.37; Si84 12.49 5.83 12.67; N99 8.93 5.10 13.90; H103 8.77 6.12 13.82; H107 7.74 4.94 14.71; N112 12.17 4.93 14.19; H116 12.44 3.94 14.05; H120 12.76 5.28 14.95; Al121 10.36 4.87 15.04; Cl122 6.51 4.98 15.50; Cl123 10.57 6.50 16.39; Cl124 10.30 2.96 15.97", "the path's end": "Si75 8.70 4.32 12.38; Si84 12.49 5.82 12.67; N99 8.95 5.08 13.90; H103 8.74 6.09 13.85; H107 7.63 4.88 14.80; N112 12.18 4.93 14.20; H116 12.45 3.93 14.05; H120 12.77 5.28 14.95; Al121 10.37 4.87 15.04; Cl122 6.48 4.91 15.57; Cl123 10.58 6.51 16.38; Cl124 10.34 2.97 16.00"}, "notes_on_the_results": {"doubts": ["The path's start lies 0.66 eV above the adsorbed complex. No path up to it was converged, so a higher saddle may lie there. Or a much easier way may start from that complex."]}, "run_times": ["search for the step's paths with the learned potential PET-MAD and D3(BJ) (124 atoms): 7,728 s on 16 vCPUs (AMD EPYC).", "first guesses at the step's saddles with the learned potential PET-MAD and D3(BJ) (124 atoms): 595 s on 16 vCPUs (AMD EPYC).", "searches for saddles and their ends with a learned potential, and not DFT, 3 runs (124 atoms): 27 to 175 s each on one shared H100.", "turning groups about their bonds, with no energies: 4 s on 4 vCPUs (AMD EPYC).", "relaxations with a learned potential, and not DFT, 2 runs (122 to 124 atoms): 24 to 34 s each on one shared H100.", "checks of the proposed structures with the learned potential PET-MAD and D3(BJ), 2 runs (124 atoms): 31 to 156 s each on 8 vCPUs (AMD EPYC, Intel Xeon).", "r²SCAN+rVV10 relaxation in our DFT code, with the learned potential PET-MAD choosing the steps, 12 runs (120 to 124 atoms): 29 to 326 s each on 16 vCPUs (AMD EPYC, Intel Xeon).", "r²SCAN+rVV10 single point in our DFT code, with a search for lower electronic states, 17 runs (120 to 124 atoms): 52 to 253 s each on 16 vCPUs (AMD EPYC, Intel Xeon).", "r²SCAN+rVV10 relaxation of a molecule in our DFT code, with the learned potential PET-MAD choosing the steps, 2 runs (2 to 4 atoms): 16 to 21 s each on 8 vCPUs (AMD EPYC, Intel Xeon).", "r²SCAN+rVV10 single point of a molecule in our DFT code, with a search for lower electronic states, 2 runs (2 to 4 atoms): 17 to 25 s each on 8 vCPUs (AMD EPYC, Intel Xeon).", "r²SCAN+rVV10 search for saddles and their ends in our DFT code, with the learned potential PET-MAD choosing the steps (124 atoms): 2,232 s on 16 vCPUs (AMD EPYC).", "search for the lowest product with the learned potential PET-MAD and D3(BJ) (124 atoms): 608 s on 16 vCPUs (AMD EPYC).", "rev-vdW-DF2 single point in our DFT code, with a search for lower electronic states, 2 runs (120 to 122 atoms): 29 to 107 s each on 16 vCPUs (AMD EPYC, Intel Xeon).", "RPBE single point in our DFT code, with a search for lower electronic states, 2 runs (120 to 122 atoms): 19 to 38 s each on 16 vCPUs (AMD EPYC).", "HSE06-D3(BJ) single point in our DFT code, with a search for lower electronic states (122 atoms): 697 s on 16 vCPUs (Intel Xeon).", "ωB97M-V single point in our DFT code, with a search for lower electronic states (122 atoms): 555 s on 16 vCPUs (AMD EPYC).", "rev-vdW-DF2 single point of a molecule in our DFT code, with a search for lower electronic states, 2 runs (2 to 4 atoms): 15 to 20 s each on 8 vCPUs (AMD EPYC, Intel Xeon).", "RPBE single point of a molecule in our DFT code, with a search for lower electronic states, 2 runs (2 to 4 atoms): 9 to 10 s each on 8 vCPUs (AMD EPYC, Intel Xeon).", "HSE06-D3(BJ) single point of a molecule in our DFT code, with a search for lower electronic states, 2 runs (2 to 4 atoms): 15 to 16 s each on 8 vCPUs (AMD EPYC, Intel Xeon).", "ωB97M-V single point of a molecule in our DFT code, with a search for lower electronic states, 2 runs (2 to 4 atoms): 33 to 45 s each on 8 vCPUs (AMD EPYC, Intel Xeon).", "HSE06-D3(BJ) single point in our DFT code, with a search for lower electronic states (120 atoms): 15 s on one H200.", "ωB97M-V single point in our DFT code, with a search for lower electronic states (120 atoms): 28 s on one H200.", "rev-vdW-DF2 single points on 5 structures in our DFT code, with a search for lower electronic states (124 atoms): 507 s on 16 vCPUs (Intel Xeon).", "RPBE single points on 5 structures in our DFT code, with a search for lower electronic states (124 atoms): 267 s on 16 vCPUs (Intel Xeon).", "HSE06-D3(BJ) single points on 5 structures in our DFT code, with a search for lower electronic states (124 atoms): 858 s on 16 vCPUs (AMD EPYC).", "ωB97M-V single points on 5 structures in our DFT code, with a search for lower electronic states (124 atoms): 4,515 s on 16 vCPUs (Intel Xeon 6975P-C).", "r²SCAN+rVV10 force constants by finite differences in our DFT code, 6 runs (120 to 124 atoms): 297 to 2,288 s each on 16 vCPUs (AMD EPYC, Intel Xeon).", "r²SCAN+rVV10 force constants by finite differences in our DFT code, 2 runs (2 to 4 atoms): 40 to 61 s each on 8 vCPUs (AMD EPYC, Intel Xeon).", "single points of a molecule or a capped cluster in HSE06-D3(BJ), ωB97M-V, r²SCAN+rVV10, in a triple-zeta basis, in our DFT code, 8 runs (2 to 18 atoms): 5 to 43 s each on 8 vCPUs (AMD EPYC, Intel Xeon).", "CCSD(T) of a molecule or a capped cluster in a triple-zeta basis, with MP2 in a quadruple-zeta one, in our DFT code, 3 runs (2 to 14 atoms): 5 to 52 s each on 8 vCPUs (AMD EPYC).", "CCSD(T) of a molecule or a capped cluster in a triple-zeta basis, with MP2 in a quadruple-zeta one, in our DFT code, 5 runs (16 to 18 atoms): 44 to 129 s each on 16 vCPUs (AMD EPYC, Intel Xeon)."]}